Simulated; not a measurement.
{"formula": "Cr2RhC", "space_group": "R-3m", "property": "relaxed structure and formation energy", "method": {"name": "r²SCAN", "program": "dft", "known_error": "On magnetic metals in our tests, it missed measured formation enthalpies by 0.08 eV per atom and volumes by 2% on average. Its competing phases and elements may have used any of our builds. Put on one zero, their energies agreed within 0.13 meV per atom in nine of ten, but about one magnetic run in fifty ended in another state."}, "notes": ["A learned potential took the relaxation's first steps, and DFT finished it. No distortion of lower symmetry was looked for, except any that an order of spins or orbitals brings, so the crystal may be unstable against one.", "The hull is built from a list of measured and predicted phases of these elements, in the same method. Most of those were relaxed by a learned potential and then loosely by DFT, which in a few left the potential's cell as it was.", "In our tests the cohesive energies of 22 transition metals missed by 0.4 eV per atom on average, and a compound carries its elements' errors in proportion.", "The states at the Fermi level are averaged over about 0.1 eV.", "Our list of phases has no other structure of this formula, so none was compared.", "r²SCAN puts the magnetic metals Cr, Fe and Co too low in energy beside many of their compounds, so one that has been made can seem unstable, most of all where that element is among its competing phases. In our tests, the formation energies of CoSb, Co₂P, Zr₂Co, HfCo₂, FeGe, FeSi and Cr₃Si lay about 0.1 to 0.2 eV per atom above measured ones, but those of Pt's alloys with Cr or Fe (CrPt₃, FePt, FePt₃ and Fe₃Pt) lay about as far below.", "r²SCAN can give a metal moments that are too large, or that the real one lacks, and can choose the wrong order."], "caution": "Some of these results are doubtful; see the notes after them.", "values": {"formation_energy_eV_per_atom": 0.0, "energy_above_hull_meV_per_atom": 77, "cohesive_energy_eV_per_atom": 5.01, "band_gap_eV": 0.0, "states_at_fermi_level_per_eV_per_atom": 0.88, "unenhanced_sommerfeld_coefficient_mJ_per_K2_per_mol_of_atoms": 2.08, "density_g_per_cm3": 8.15, "volume_Å3_per_atom": 11.15, "magnetic_order": "antiferromagnetic", "kind_of_order_is_decided_in_this_method": true, "net_moment_μB_per_formula_unit": 0.0, "dimensions_of_bonding": 3, "is_polar": false, "nearest_neighbours_Å": {"Cr–C": 1.99, "Cr–Rh": 2.67}, "neighbours": {"Cr": "3 C at 1.99 Å, 3 Rh at 2.67 Å and 9 Cr (6 at 2.80 and 3 at 2.83 Å)", "Rh": "6 Cr at 2.67 Å and 6 Rh at 2.80 Å [cuboctahedron]", "C": "6 Cr at 1.99 Å [CCr₆ octahedron]"}, "lowest_mixture_of_other_formulas": [{"formula": "CrRh", "space_group": "P4/mmm", "share_of_atoms": 0.5, "formation_energy_eV_per_atom": -0.15, "structure_is_by_analogy": true}, {"formula": "Cr3C2", "space_group": "Pnma", "share_of_atoms": 0.417, "formation_energy_eV_per_atom": -0.004, "structure_is_from": "the Materials Project"}, {"formula": "C", "share_of_atoms": 0.083}], "energy_above_that_mixture_meV_per_atom": 77}, "structure": {"cell": {"a": 2.795, "c": 19.771}, "sites": [["Cr", "6c", 0, 0, 0.2255], ["Rh", "3a", 0, 0, 0], ["C", "3b", 0, 0, 0.5]], "relaxed_in": "r²SCAN", "before_relaxation": {"source": "a calculated one from the Alexandria database", "space_group": "R-3m", "cell": {"a": 2.82, "c": 19.218}, "sites": [["Cr", "6c", 0, 0, 0.2216], ["Rh", "3a", 0, 0, 0], ["C", "3b", 0, 0, 0.5]]}}, "notes_on_the_results": {"notes": ["Through its 3 C, Cr shares edges with 3 Cr, and corners with 9 Cr (Cr–C–Cr 89 to 180°). That count leaves out Rh.", "The formation energy is relative to antiferromagnetic bcc Cr, fcc Rh and graphite.", "In its magnetic order, a distortion shifts atoms by up to 0.06 Å, which is averaged out in the structure that is given."]}, "run_times": {"relaxation_and_ground_state": ["The learned potential PET-OMat, first guess at the structure, which DFT may not use (4 atoms): 6 s on 4 vCPUs (Intel Xeon).", "r²SCAN single point, 19 runs: from 4 s (4 atoms, 1,176 k-points, light settings) to 31 s (8 atoms, 529 k-points, spin-polarised, light settings) on 4 vCPUs (Intel Xeon), summing to 3.6 min.", "r²SCAN single point, 18 runs (spin-polarised): from 7 s (8 atoms, 576 k-points, light settings) to 38 s (8 atoms, 3,136 k-points) on 16 vCPUs, summing to 4.6 min.", "r²SCAN relaxation, 5 runs (4 atoms, spin-polarised): from 18 s to 40 s (both of those: 1,024 k-points, 6 steps) on 4 vCPUs (Intel Xeon), summing to 2.3 min.", "r²SCAN relaxation, 8 runs: from 8 s (4 atoms, 5,776 k-points, 6 steps) to 32 s (16 atoms, 224 k-points, spin-polarised, 7 steps) on 16 vCPUs, summing to 2.5 min.", "r²SCAN single point with band energies (8 atoms, 3,136 k-points, bands at 691 k-points, spin-polarised): 23 s on 16 vCPUs (AMD EPYC).", "Together these used 2.4 vCPU-hours."]}}